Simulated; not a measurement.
{"formula": "C18H26N2Se2Sn", "space_group": "C2", "property": "electric field gradients and quadrupole couplings", "method": {"name": "r²SCAN+rVV10", "program": "dft", "known_error": "In our tests on 74 crystals, 83 quadrupole couplings of various elements lay typically 10% from the measured ones, and within 25% four times in five, though small ones can be far off."}, "notes": ["The gradients are for atoms at rest. Vzz is the tensor's principal value of largest size. A coupling is the size of eQVzz/h, for the isotope's tabulated quadrupole moment Q (Stone, IAEA, INDC(NDS)-0833, 2021). A site's number counts its element's sites in the structure's order.", "Spin–orbit coupling is left out, which can move the gradients at and beside Sn. In our tests it moved some heavy elements' by next to nothing, and Bi's in Bi₂Se₃ by over half.", "Our tests had no ²H, and no ¹⁴N in a molecule. Where water or a CH₃, NH₃ or NH₄ group turns, a measured coupling is an average, and can be far smaller.", "The remaining notes are on the crystal's structure and ground state.", "In a crystal of molecules, the gap in r²SCAN+rVV10 was typically 35 to 45% narrower than by G₀W₀ in our tests."], "caution": "Some of these results are doubtful; see the notes after them.", "values": {"sites": {"N": {"Vzz_1e21_V_per_m2": -7.77, "asymmetry": 0.04, "Vzz_axis": "at 58° to its shortest bond (to C)", "isotope": "14N", "quadrupole_coupling_size_MHz": 3.84, "highest_NQR_line_MHz": 2.91}, "H1": {"Vzz_1e21_V_per_m2": 2.79, "asymmetry": 0.04, "isotope": "2H", "quadrupole_coupling_size_MHz": 0.193, "highest_NQR_line_MHz": 0.146}, "H2": {"Vzz_1e21_V_per_m2": 2.77, "asymmetry": 0.02, "isotope": "2H", "quadrupole_coupling_size_MHz": 0.191, "highest_NQR_line_MHz": 0.145}, "H3": {"Vzz_1e21_V_per_m2": 2.73, "asymmetry": 0.03, "isotope": "2H", "quadrupole_coupling_size_MHz": 0.189, "highest_NQR_line_MHz": 0.143}, "H4": {"Vzz_1e21_V_per_m2": 2.83, "asymmetry": 0.02, "isotope": "2H", "quadrupole_coupling_size_MHz": 0.195, "highest_NQR_line_MHz": 0.148}, "H5": {"Vzz_1e21_V_per_m2": 2.84, "asymmetry": 0.04, "isotope": "2H", "quadrupole_coupling_size_MHz": 0.197, "highest_NQR_line_MHz": 0.15}, "H6": {"Vzz_1e21_V_per_m2": 2.81, "asymmetry": 0.02, "isotope": "2H", "quadrupole_coupling_size_MHz": 0.194, "highest_NQR_line_MHz": 0.147}, "H7": {"Vzz_1e21_V_per_m2": 2.7, "asymmetry": 0.03, "isotope": "2H", "quadrupole_coupling_size_MHz": 0.187, "highest_NQR_line_MHz": 0.141}, "H8": {"Vzz_1e21_V_per_m2": 2.92, "asymmetry": 0.07, "isotope": "2H", "quadrupole_coupling_size_MHz": 0.202, "highest_NQR_line_MHz": 0.155}, "H9": {"Vzz_1e21_V_per_m2": 2.78, "asymmetry": 0.04, "isotope": "2H", "quadrupole_coupling_size_MHz": 0.192, "highest_NQR_line_MHz": 0.146}, "H10": {"Vzz_1e21_V_per_m2": 2.9, "asymmetry": 0.07, "isotope": "2H", "quadrupole_coupling_size_MHz": 0.201, "highest_NQR_line_MHz": 0.154}, "H11": {"Vzz_1e21_V_per_m2": 2.7, "asymmetry": 0.03, "isotope": "2H", "quadrupole_coupling_size_MHz": 0.187, "highest_NQR_line_MHz": 0.142}, "H12": {"Vzz_1e21_V_per_m2": 2.85, "asymmetry": 0.02, "isotope": "2H", "quadrupole_coupling_size_MHz": 0.197, "highest_NQR_line_MHz": 0.149}, "H13": {"Vzz_1e21_V_per_m2": 2.75, "asymmetry": 0.08, "isotope": "2H", "quadrupole_coupling_size_MHz": 0.19, "highest_NQR_line_MHz": 0.146}, "Sn": {"Vzz_1e21_V_per_m2": -33.6, "asymmetry": 0.44}, "C1": {"Vzz_1e21_V_per_m2": 0.69, "asymmetry": 0.28}, "C2": {"Vzz_1e21_V_per_m2": 1.07, "asymmetry": 0.16}, "C3": {"Vzz_1e21_V_per_m2": 0.64, "asymmetry": 0.31}, "C4": {"Vzz_1e21_V_per_m2": 3.72, "asymmetry": 0.1}, "C5": {"Vzz_1e21_V_per_m2": 0.76, "asymmetry": 0.36}, "C6": {"Vzz_1e21_V_per_m2": 2.53, "asymmetry": 0.12}, "C7": {"Vzz_1e21_V_per_m2": 2.33, "asymmetry": 0.21}, "C8": {"Vzz_1e21_V_per_m2": 2.13, "asymmetry": 0.84}, "C9": {"Vzz_1e21_V_per_m2": 3.0, "asymmetry": 0.74}, "Se": {"Vzz_1e21_V_per_m2": 40.1, "asymmetry": 0.72}}}, "structure": {"cell": {"a": 15.084, "b": 7.145, "c": 9.988, "beta": 116.05}, "sites": [["N", "4c", 0.1777, 0.0015, 0.236], ["H", "4c", -0.0101, 0.8239, 0.3157], ["H", "4c", 0.0014, 0.295, 0.8484], ["H", "4c", 0.0497, 0.0386, 0.6401], ["H", "4c", 0.0623, 0.0286, 0.3432], ["H", "4c", 0.0662, 0.3995, 0.4404], ["H", "4c", 0.1183, 0.2761, 1.0041], ["H", "4c", 0.1104, 0.3006, 0.8237], ["H", "4c", 0.1179, 0.7284, 0.528], ["H", "4c", 0.174, 0.79, 0.9092], ["H", "4c", 0.1831, 0.1387, 0.5685], ["H", "4c", 0.2087, 1, 0.8506], ["H", "4c", 0.224, 0.9789, 0.0346], ["H", "4c", 0.2149, 0.281, 0.265], ["Sn", "2a", 0, 0.9025, 0], ["C", "4c", 0.0129, 0.975, 0.7025], ["C", "4c", 0.0721, 0.0237, 0.8665], ["C", "4c", 0.0753, 0.2351, 0.888], ["C", "4c", 0.1377, 0.428, 0.5324], ["C", "4c", 0.1753, 0.9424, 0.9197], ["C", "4c", 0.166, 0.6109, 0.5804], ["C", "4c", 0.2023, 0.2828, 0.6025], ["C", "4c", 0.2058, 0.8252, 0.2805], ["C", "4c", 0.2409, 0.1405, 0.3044], ["Se", "4c", 0.1141, 0.6357, 0.1738]], "relaxed_in": "r²SCAN+rVV10", "starting_structure": "a measured one from the Crystallography Open Database"}, "ground_state": {"method": "r²SCAN+rVV10", "program": "dft", "energy_above_hull_meV_per_atom": 155, "magnetic_order": "none"}, "notes_on_the_results": {"notes": ["Among the atoms of N, Vzz lies along 2 different directions.", "By Löwdin's projections, N's p orbital along the axis of Vzz holds 1.56 electrons, and the two across it 1.18 each on average. These counts move charge from anions to cations, so they compare only between sites with like neighbours, and to about 0.03 electron. In our tests such counts followed large changes of a gradient, but not always those of about 10%.", "Where the asymmetry is near 1, Vzz's sign and axis say little.", "The remaining notes are on the crystal's structure and ground state.", "Its volume ends 8% smaller than in the measured structure from which it began. The calculation leaves out thermal and zero-point expansion."]}, "run_times": {"this_property": ["r²SCAN+rVV10 single point with electric field gradients (49 atoms, 100 k-points): 23 s on 16 vCPUs (AMD EPYC).", "r²SCAN+rVV10 single point (49 atoms, 100 k-points): 21 s on 16 vCPUs (AMD EPYC).", "Together these used 12 vCPU-minutes."]}}